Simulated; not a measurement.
{"formula": "Ca2MnAl2Si3O12(OH)", "space_group": "P2_1/m", "property": "effective masses", "method": {"name": "r²SCAN+U without spin–orbit coupling or phonons, as the bare bands' conductivity masses, averaged over each edge's carriers at 300 K", "program": "The DFT code and BoltzTraP2 26.3.1"}, "notes": ["A carrier's mass is the harmonic mean over directions.", "The distance to the next band is the least at one k-point, among the states within 0.1 eV of the edge.", "The moments are held in their order, which a real crystal may have lost at 300 K. Another order, even of nearly the same energy, can halve or double a heavy mass.", "Values are capped at 50 mₑ. A heavier mass is only rough, and the interpolation's noise can make it far too light.", "These masses can depend strongly on the U, and with the same U two codes differed by a quarter in one of our tests. Real carriers in such a crystal may hop as small polarons, which are left out.", "The remaining notes are on the crystal's structure and ground state.", "In our tests on oxides, the gap in r²SCAN with a U missed measured ones by 0.5 eV on average, and was about as often too wide as too narrow.", "r²SCAN+U can choose the wrong magnetic order, or give one to a crystal that really has none."], "caution": "Some of these results are doubtful; see the notes after them.", "structure": {"cell": {"a": 8.834, "b": 5.698, "c": 10.131, "beta": 115.55}, "sites": [["Ca", "2e", 0.2473, 0.25, 0.3482], ["Ca", "2e", 0.4034, 0.25, 0.0713], ["Mn", "2e", 0.2959, 0.25, 0.7219], ["Al", "2a", 0, 0, 0], ["Al", "2c", 0, 0, 0.5], ["H", "2e", 0.0605, 0.25, 0.83], ["Si", "2e", 0.6602, 0.25, 0.4547], ["Si", "2e", 0.6833, 0.25, 0.7734], ["Si", "2e", 0.8138, 0.25, 0.1806], ["O", "2e", 0.0604, 0.25, 0.6322], ["O", "2e", 0.0891, 0.25, 0.934], ["O", "2e", 0.4882, 0.25, 0.3139], ["O", "2e", 0.5295, 0.25, 0.8178], ["O", "2e", 0.6104, 0.25, 0.5941], ["O", "2e", 0.9312, 0.25, 0.0915], ["O", "2e", 0.9554, 0.25, 0.3554], ["O", "4f", 0.2025, 0.5177, 0.1652], ["O", "4f", 0.2295, 0.5102, 0.5316], ["O", "4f", 0.3079, 0.5218, 0.8575]], "relaxed_in": "r²SCAN+U (U = 1.7 eV on Mn)", "starting_structure": "a calculated one from the Materials Project"}, "values": {"electron_mass_mₑ": 14, "electron_masses_by_direction_mₑ": {"at 3° from [101]": 6.9, "along b": 19, "at 5° from [10−1]": "over 50"}, "electron_density_of_states_mass_mₑ": 7.5, "effective_density_of_conduction_states_at_300_K_per_cm3": 5.2e+20, "distance_to_the_next_conduction_band_of_its_spin_eV": 0.1, "hole_mass_mₑ": 43, "hole_masses_by_direction_mₑ": {"at 14° from the normal to the ab plane": 20, "at 14° from a": "over 50", "along b": "over 50"}, "hole_density_of_states_mass_mₑ": 14, "effective_density_of_valence_states_at_300_K_per_cm3": 1.4e+21, "distance_to_the_next_valence_band_of_its_spin_eV": 0.0}, "ground_state": {"method": "r²SCAN+U", "program": "dft", "energy_above_hull_meV_per_atom": 0, "magnetic_order": "antiferromagnetic"}, "notes_on_the_results": {"notes": ["Electrons: 6.89 mₑ at 3° from [101], 18.6 along b and 76 at 5° from [10−1], with a harmonic mean of 14.2. Their density-of-states mass, with all bands and valleys, is 7.54 mₑ. At the edge's own wavevector, the next band of its spin lies 0.25 eV higher. Among the states within 0.1 eV of the edge, that vertical distance falls to about 0.10 eV.", "Holes: 20.4 mₑ at 14° from the normal to the ab plane, 86 at 14° from a and 100 along b, with a harmonic mean of 42.7. Their density-of-states mass, with all bands and valleys, is 14.3 mₑ. At the edge's own wavevector, the next band of its spin lies 0.07 eV lower. Among the states within 0.1 eV of the edge, that vertical distance falls to zero.", "The gap of these bands, 1.99 eV, is well under HSE06's, 3.46, but HSE06 can overstate the gaps of such compounds, so either may be the nearer.", "The magnetic cell is twice as large as the crystal's primitive cell. That folds the bands, so the next band can be the same one, brought from another wavevector."], "on_the_method": {"known_error": "We have no test on magnets or on bands as narrow as its electrons' and holes', whose masses depend strongly on the functional and the U, and whose real carriers often hop as small polarons."}}, "run_times": {"this_property": ["r²SCAN+U single point with band energies, 7 runs (88 atoms, 48 k-points, spin-polarised): from 1.7 min (bands at 1 k-point) to 8.9 min (bands at 160 k-points) on 16 vCPUs (AMD EPYC), summing to 44 min.", "BoltzTraP2, band interpolation and Boltzmann transport (88 atoms, 8 bands, 151 irreducible k-points): 2 s on 4 vCPUs (AMD EPYC).", "Together these used 12 vCPU-hours."]}}